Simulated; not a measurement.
{"formula": "C", "space_group": "Fd-3m", "property": "relaxed structure and ground state", "method": {"name": "PBE", "program": "dft", "in_general": "The crystal is relaxed with density functional theory in a plane-wave PAW code, using PBE, a GGA functional, with spin. DFT starts from a learned potential's guess (PET-MAD or PET-OMat) where that lies near the starting structure, and from the starting structure too where the guess goes far. A few collinear magnetic orders are tried wherever a moment survives, and the relaxation keeps the starting symmetry unless such an order lowers it. All this is at 0 K, for perfectly ordered crystals, without zero-point energy, spin–orbit coupling, a Hubbard U or long-range dispersion forces."}, "structure": {"origin_choice": 2, "cell": {"a": 3.572}, "sites": [["C", "8a", 0.125, 0.125, 0.125]], "relaxed_in": "PBE", "starting_structure": "a measured one from the Crystallography Open Database", "before_relaxation": {"space_group": "Fd-3m", "origin_choice": 2, "cell": {"a": 3.567}, "sites": [["C", "8a", 0.125, 0.125, 0.125]]}}, "values": {"volume_Å3_per_atom": 5.7, "density_g_per_cm3": 3.5, "formation_energy_eV_per_atom": 0.135, "band_gap_eV": 4.13, "least_direct_gap_eV": 5.59, "magnetic_order": "none"}, "measured": ["Measured at 293 K: a = 3.567 Å (Houben et al., Journal of Applied Crystallography, 2023; COD 2300702). The relaxed volume is 0.4% larger."], "notes_on_the_results": {"notes": ["Relaxed C: space group Fd-3m, 2 atoms in the primitive cell, 5.70 Å³ per atom, 3.50 g/cm³", "Neighbours: C has 4 C at 1.55 Å.", "Formation energy: 0.135 eV per atom, from graphite (space group P6_3/mmc).", "Magnetism: no moments survive from a start with parallel spins.", "Band gap (PBE): 4.13 eV, indirect, from Γ to a point near k = (0.73, 0, 0). The least direct gap is 5.59 eV, at Γ. Here k is in the reciprocal axes of the conventional cell."]}, "run_times": {"this_calculation": ["PBE single point, 2 runs (2 atoms): 1 s (9×9×9 k-mesh, spin-polarised) and 1 s (15×15×15 k-mesh) on 4 vCPUs (Intel Xeon).", "PBE relaxation (2 atoms, 9×9×9 k-mesh, 5 steps): 2 s on 4 vCPUs (Intel Xeon).", "PBE single point with band energies, 2 runs (2 atoms, 9×9×9 k-mesh): 1 s (bands at 146 k-points) and 1 s (bands at 8 k-points) on 4 vCPUs (Intel Xeon).", "Together these used 24 vCPU-seconds."]}}